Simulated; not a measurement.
{"formula": "IrAs2", "space_group": "P2_1/c", "property": "an insulator's quasiparticle gap, with spin–orbit coupling", "method": {"name": "G₀W₀ with spin–orbit coupling, starting from the crystal as relaxed in r²SCAN", "program": "dft", "run_in": "G₀W₀ with spin–orbit coupling", "as_run": ["G₀W₀ from r²SCAN, by the DFT code, on the structure that r²SCAN relaxed in the DFT code, with the screening's full dependence on frequency and without phonons. Each band edge is then moved as spin–orbit coupling moves it in r²SCAN."], "by_quantity": ["band gap, least direct gap: G₀W₀ from r²SCAN, plus r²SCAN's shift by spin–orbit coupling"], "in_general": "One step of many-body perturbation theory corrects the band edges, usually r²SCAN's. With elements beyond Ni, each then moves as spin–orbit coupling moves it in r²SCAN. Excitons and phonons are left out. On 23 heavy-atom crystals it missed measured gaps by 0.2 eV on average and 0.9 at worst, mostly too wide. Beyond those, CsF's was 0.8 too narrow. Those tests extrapolated the basis, where this calculation takes the DFT code's correction for it, and their errors needn't hold where compact d or f levels form a band edge. The DFT code calculates the quasiparticle levels, and r²SCAN's with and without the coupling. Our own scripts extrapolate the first in k-points, apply the DFT code's correction for the incomplete basis, interpolate them onto the crystal's denser bands, and add the coupling's effect.", "caveats": ["No parameter was fitted to measurement, but r²SCAN is G₀W₀'s usual start here because it came nearest to measured gaps in tests, which may have included this crystal."]}, "notes": ["G₀W₀ from r²SCAN, by the DFT code, on the structure that r²SCAN relaxed in the DFT code, with the screening's full dependence on frequency and without phonons. Each band edge is then moved as spin–orbit coupling moves it in r²SCAN."], "caution": "Some of these results are doubtful; see the notes after them.", "structure": {"cell": {"a": 6.09, "b": 6.097, "c": 6.189, "beta": 112.89}, "sites": [["Ir", "4e", 0.2275, 0.0004, 0.2085], ["As", "4e", 0.1616, 0.1291, 0.8161], ["As", "4e", 0.3456, 0.6256, 0.1265]], "relaxed_in": "r²SCAN", "starting_structure": "a measured one from the Crystallography Open Database"}, "values": {"band_gap_by_G₀W₀_plus_r²SCAN's_shift_by_spin–orbit_coupling_in_eV": 1.14, "least_direct_gap_by_G₀W₀_plus_r²SCAN's_shift_by_spin–orbit_coupling_in_eV": 1.37, "excess_of_the_least_direct_gap_over_the_band_gap_by_G₀W₀_plus_r²SCAN's_shift_by_spin–orbit_coupling_in_eV": 0.23}, "notes_on_the_results": {"notes": ["Band gap in G₀W₀, with spin–orbit coupling: 1.14 eV, indirect, from the zone-boundary point k = (0.5, 0, 0) to Γ. The least direct gap is 1.37 eV, at the zone-boundary point k = (0.5, 0.5, −0.5). Here k is in the reciprocal axes of the conventional cell. Without the coupling the band gap is 1.17 eV. The steps and the error that follow are of that gap.", "In r²SCAN, G₀W₀'s two edge states lie 0.91 eV apart. With bare exact exchange in place of r²SCAN's exchange and correlation they would lie 5.6 eV apart, so screening takes back 4.4 eV. The quasiparticles' weights Z are 0.78 at the top and 0.77 at the bottom.", "Convergence: 36 k-points, with the screening and the empty bands cut off at 100 eV, give an unconverged 1.25 eV between the final edge states. Extrapolating the mesh, from 16 and 36 points, changes that by −0.01 eV. The DFT code's own correction for the incomplete basis, taken from two further runs on that finer mesh, one without it and one with it and with the program's own choice of bands and screening cutoff, changes those states' separation by −0.07 eV. The numerical error is about ±0.25 eV, mostly from the basis. That error's share from the basis isn't measured for this crystal, but is taken as 40% of the correction, and at least 0.25 eV.", "The compact d levels of Ir converge very slowly with the basis in GW, so where they form a band edge, the gap rests on the DFT code's correction for that basis, and may be off by a few tenths of an eV. But its accuracy isn't established for Ir, where the error may be larger."], "on_the_method": {"caveats": ["The compact d levels of Ir converge very slowly with the basis in GW, so where they form a band edge, the gap rests on the DFT code's correction for that basis, and may be off by a few tenths of an eV. But its accuracy isn't established for Ir, where the error may be larger.", "The numerical error is about ±0.25 eV, mostly from the basis. That error's share from the basis isn't measured for this crystal, but is taken as 40% of the correction, and at least 0.25 eV."], "uncertainty_of_the_calculation": {"band gap": "0.25 eV"}}}, "run_times": {"this_calculation": ["G₀W₀@r²SCAN quasiparticle energies with their ground state (12 atoms, 16 k-points, 575 bands, 100 eV screening cutoff): 47 s on 4 vCPUs (Intel Xeon).", "G₀W₀@r²SCAN quasiparticle energies with their ground state (12 atoms, 36 k-points, 575 bands, 100 eV screening cutoff): 29 s on 16 vCPUs (Intel Xeon).", "G₀W₀@r²SCAN quasiparticle energies without the basis correction, with their ground state (12 atoms, 36 k-points, 575 bands, 100 eV screening cutoff): 22 s on 16 vCPUs (Intel Xeon).", "G₀W₀@r²SCAN quasiparticle energies with the basis correction, with their ground state (12 atoms, 36 k-points, 400 bands, 100 eV screening cutoff): 23 s on 16 vCPUs (Intel Xeon).", "r²SCAN single point with band energies, 2 runs (12 atoms, 5×5×5 k-mesh): 23 s (bands at 1 k-point) and 25 s (bands at 14 k-points) on 4 vCPUs (Intel Xeon).", "r²SCAN+SOC single point with band energies (12 atoms, 72 k-points, with a search for the band edges over many further k-points): 15 s on 16 vCPUs (AMD EPYC).", "Together these used 30 vCPU-minutes."]}}